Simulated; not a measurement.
{"formula": "Sr3Ga3NbSi2O14", "space_group": "P321", "property": "dielectric response", "method": {"name": "r²SCAN perturbation theory, at 0 K", "program": "dft", "known_error": "In our tests against measurements, in r²SCAN, electronic permittivities under 5, in transition metals' compounds, were typically 10% off (4 crystals), and static ones under 20 were 4% off (85, mostly measured at room temperature)."}, "notes": ["The indices and the reflectance, at normal incidence, hold well below the gap and above the vibrations, and the polarisability is by Clausius and Mossotti's relation. A single permittivity is a mean over directions, and the single index and the reflectance follow from the mean electronic permittivity. The principal indices are listed lowest first, and the birefringence is their spread.", "Tensors have x along a and y in the plane of a and b, and a Born tensor is that of the atom at its site's listed position, with a row for each direction of the field. An element's sites are numbered in the structure's order.", "The listed frequencies are harmonic, at Γ and transverse, with each degenerate set given once. Stability away from Γ wasn't calculated.", "The static permittivity is for a cell that keeps its shape, so it leaves out any part from a piezoelectric strain.", "The remaining notes are on the crystal's structure and ground state.", "In a wide-gap oxide of Ti, V, Nb, Ta, Mo or W, the gap in r²SCAN is typically 0 to 15% below the measured edge of absorption, by our tests."], "caution": "The crystal's structure or ground state is in some doubt; see the notes after the results.", "structure": {"cell": {"a": 8.3, "c": 5.081}, "sites": [["Sr", "3e", 0.4281, 0, 0], ["Ga", "3f", 0.746, 0, 0.5], ["Nb", "1a", 0, 0, 0], ["Si", "2d", "1/3", "2/3", 0.464], ["O", "2d", "1/3", "2/3", 0.7782], ["O", "6g", 0.0941, 0.2217, 0.7682], ["O", "6g", 0.1668, 0.6927, 0.3305]], "relaxed_in": "r²SCAN", "starting_structure": "a calculated one from the Materials Project"}, "values": {"static_permittivity": 14.4, "electronic_permittivity": 3.3, "ionic_permittivity": 11.1, "refractive_index": 1.82, "principal_refractive_indices": [1.792, 1.792, 1.866], "birefringence": 0.075, "reflectance_below_the_gap": 0.084, "electronic_polarisability_Å3_per_formula_unit": 31.4, "static_permittivity_tensor": [[11.9, 0, 0], [0, 11.9, 0], [0, 0, 19.4]], "electronic_permittivity_tensor": [[3.21, 0, 0], [0, 3.21, 0], [0, 0, 3.48]], "born_charges_e": [{"site": "Sr", "mean": 2.52, "tensor": [[2.88, 0, 0], [0, 2.37, -0.07], [0, -0.14, 2.32]]}, {"site": "Ga", "mean": 3.0, "tensor": [[3.25, 0, 0], [0, 2.4, 0.38], [0, -0.36, 3.35]]}, {"site": "Nb", "mean": 6.03, "tensor": [[5.32, 0, 0], [0, 5.32, 0], [0, 0, 7.46]]}, {"site": "Si", "mean": 3.14, "tensor": [[3.24, 0.07, 0], [-0.07, 3.24, 0], [0, 0, 2.96]]}, {"site": "O1", "mean": -1.84, "tensor": [[-1.68, 0.02, 0], [-0.02, -1.68, 0], [0, 0, -2.15]]}, {"site": "O2", "mean": -2.23, "tensor": [[-1.49, 0.02, 0.34], [0.03, -2.51, 0.89], [0.33, 1.01, -2.68]]}, {"site": "O3", "mean": -1.98, "tensor": [[-2.71, 0.28, -0.09], [0.35, -1.55, -0.1], [-0.11, -0.1, -1.67]]}], "infrared_active_frequencies_cm-1": [65, 98, 104, 113, 122, 131, 146, 151, 170, 181, 197, 225, 242, 257, 262, 293, 307, 313, 327, 433, 443, 474, 503, 513, 546, 588, 592, 621, 650, 686, 872, 888, 929, 992], "permittivity_that_each_adds": [2.26, 0.57, 0.73, 0.02, 0.69, 0.23, 0.2, 0.67, 0.5, 1.93, 0.04, 0.0, 0.13, 0.08, 0.48, 0.23, 0.0, 0.15, 0.11, 0.54, 0.14, 0.0, 0.1, 0.23, 0.01, 0.02, 0.4, 0.09, 0.23, 0.01, 0.16, 0.01, 0.06, 0.07], "other_optical_frequencies_cm-1": [125, 194, 205, 243, 344, 548, 601, 792, 891, 999], "highest_polar_longitudinal_frequency_cm-1": 1034}, "measured": ["Measured: static permittivity 12.4 (langasite type, single crystal, along a, 298 K).", "Measured: static permittivity 21.9 (Ca3Ga2Ge4O14 type, single crystal, along c)."], "ground_state": {"method": "r²SCAN", "program": "dft", "energy_above_hull_meV_per_atom": 0, "magnetic_order": "none"}, "notes_on_the_results": {"notes": ["Of the 11.1 that the ions add to the mean permittivity, 2.26 comes from the vibration at 65 cm⁻¹ (kinetic energy 70% O and 20% Sr) and 1.93 from that at 181 cm⁻¹ (50% O, 28% Ga and 14% Sr). The polar vibrations' mean frequency, weighted by what each adds and taken over inverse squares, is 113 cm⁻¹.", "The lowest optical vibration's kinetic energy is 70% O and 20% Sr, and the highest one's 57% O and 43% Si.", "The remaining notes are on the crystal's structure and ground state.", "Learned potentials relaxed some other structures of this formula and put them higher, and DFT didn't calculate them, so one may still be lower."]}, "run_times": {"this_property": ["r²SCAN DFPT Γ-point phonons, permittivity and Born charges with their ground state (23 atoms, 36 k-points, further k-points of its own for the field's response): 52 s on 16 vCPUs (AMD EPYC)."]}}